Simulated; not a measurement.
{"formula": "Ba2SrWO6", "space_group": "R-3", "property": "core-level binding energy in X-ray photoemission", "of": {"line": "Ba 3d5/2"}, "method": {"name": "HSE06 without the valence electrons' spin–orbit coupling, with a core electron taken out of one atom in a supercell of 40 atoms, and the valence electrons relaxed (ΔSCF)", "program": "dft", "known_error": "In our tests without moments, this calculation in HSE06 put 15 measured lines of elements past Ti too low by 0.4 to 2.8 eV, and in our runs it put the 3d lines of Ba and Cs about 5 eV below estimates that add r²SCAN's shift to the metal's measured line, so only differences between one element's crystals should be set against measurements."}, "notes": ["The hole leaves the supercell charged. The DFT code adds 0.58 eV for its periodic images, with the electrons' permittivity of 4.1 that it gives in r²SCAN.", "Counted from the valence band's top, an energy tells as much of that top as of the atom's charge, and a spectrum that is counted from the Fermi level would lie higher.", "The energies are the calculation's own, with no measured line to set their scale. In the supercell, the DFT code's search for a lower state of the electrons was off. Satellites, vibrations and surfaces are left out.", "The remaining notes are on the crystal's structure and ground state.", "In a wide-gap oxide of Ti, V, Nb, Ta, Mo or W, the gap in r²SCAN is typically 0 to 15% below the measured edge of absorption, by our tests."], "values": {"binding_energy_from_the_valence_band_top_eV": 773.41, "counted_from": "the valence band's top"}, "structure": {"cell": {"a": 6.125, "c": 14.634}, "sites": [["Ba", "6c", 0, 0, 0.2525], ["Sr", "3a", 0, 0, 0], ["W", "3b", 0, 0, 0.5], ["O", "18f", 0.0444, 0.4612, 0.2426]], "relaxed_in": "r²SCAN", "starting_structure": "a calculated one from the Materials Project"}, "ground_state": {"method": "r²SCAN", "program": "dft", "energy_above_hull_meV_per_atom": 0, "magnetic_order": "none"}, "notes_on_the_results": {"notes": ["The same calculation in plain r²SCAN gives 776.98 eV. Part of that difference is the core's own, and alike in all of the element's crystals."]}, "run_times": {"this_property": ["HSE06 single point (10 atoms, 32 k-points): 9 s on 16 vCPUs (AMD EPYC).", "r²SCAN DFPT permittivity and Born charges with their ground state (10 atoms, 4×4×4 k-mesh, further k-points of its own for the field's response): 8 s on 16 vCPUs (AMD EPYC).", "pydefect, image-charge correction: 1 s on 4 vCPUs (AMD EPYC).", "HSE06 ΔSCF core-level binding energy from a ground state and a spin-polarised core-hole run (40 atoms, 2×2×2 k-mesh): 7.4 min on 16 vCPUs (AMD EPYC).", "r²SCAN single point (10 atoms, 32 k-points): 5 s on 4 vCPUs (AMD EPYC).", "r²SCAN ΔSCF core-level binding energy from a ground state and a spin-polarised core-hole run (40 atoms, 2×2×2 k-mesh): 25 s on 16 vCPUs (AMD EPYC).", "Together these used 2.2 vCPU-hours."]}}